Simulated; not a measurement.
{"formula": "Fe3SnC", "space_group": "Pm-3m", "property": "surface energy and work function", "of": {"face": "(1 1 0)", "terminations": ["FeSnC, with 2 Fe at 1.37 Å beneath it as cut", "2 Fe, with FeSnC at 1.37 Å beneath it as cut"]}, "method": {"name": "r²SCAN on a slab", "program": "dft", "known_error": "In our r²SCAN tests on four faces of Fe and Ni, work functions were 0.25 to 1.0 eV too low, and Fe's mean surface energy matched measurement; other magnets' are untested."}, "notes": ["The slab was started in the crystal's magnetic order, and no other was tried at the face.", "The surface stress is rough: in our test on one face of a metal, it went from 0.8 to 1.9 N/m with the mesh and the thickness.", "The moments are sizes, for each element's outermost atoms, however deep those lie. Each is within a sphere whose radius is about 0.4 of its atom's shortest bond, so a change in that bond at the face changes the value by that alone.", "The cut breaks 27.1 Fe–Fe (2.74 to 2.82 Å), 27.1 Fe–Sn (2.74 to 2.82 Å) and 9.0 Fe–C (1.96 Å) bonds per nm², for the two new faces together.", "The slab's two sides differ, so its energy and stress are their means, and any pair of numbers is in the order of the terminations.", "The slab is bare and stoichiometric. A learned potential (PET-OMat) chose its cut and starting positions, from which r²SCAN relaxed it, with its middle held. A reconstruction may have been missed, and no other thickness was tried.", "The values leave out spin–orbit coupling.", "The remaining notes are on the crystal's structure and ground state.", "r²SCAN puts the magnetic metals Cr, Fe and Co too low in energy beside many of their compounds, so one that has been made can seem unstable, most of all where that element is among its competing phases. r²SCAN puts grey tin, the reference for Sn, about 0.1 eV per atom too far below white tin, the metal (against the real difference in Mehl et al., arXiv:2010.07168). So a metal's formation energy can be about 0.1 eV too high for each Sn atom, as our fit to measured intermetallics also finds, with a wide scatter. That changes its energy above the hull only where elemental Sn is a competing phase.", "r²SCAN can give a metal moments that are too large, or that the real one lacks, and can choose the wrong order."], "caution": "The crystal's structure or ground state is in some doubt; see the notes after the results.", "structure": {"cell": {"a": 3.929}, "sites": [["Fe", "3c", 0, 0.5, 0.5], ["Sn", "1a", 0, 0, 0], ["C", "1b", 0.5, 0.5, 0.5]], "relaxed_in": "r²SCAN", "starting_structure": "a calculated one from the Materials Project", "slab": {"atoms": 40, "thickness_A": 11.0, "surface_cell": {"a": 5.63, "b": 7.86, "gamma": 87.7}}}, "values": {"mean_surface_energy_J_per_m2": 1.75, "work_function_eV": [4.82, 4.01], "mean_tensile_surface_stress_averaged_over_directions_N_per_m": 0.6, "outer_atoms_move_out_from_slab_middle_A": [{"Fe": -0.13, "Sn": 0.17, "C": -0.04}, {"Fe": -0.16}], "moment_within_spheres_of_topmost_atoms_μB": [{"Fe": 2.35}, {"Fe": 2.44}], "their_moment_within_spheres_in_the_crystal_μB": [{"Fe": 2.2}, {"Fe": 2.2}]}, "ground_state": {"method": "r²SCAN", "program": "dft", "energy_above_hull_meV_per_atom": 172, "magnetic_order": "antiferromagnetic"}, "notes_on_the_results": {"notes": ["Another cut of this face gives 1.54 J/m².", "The remaining notes are on the crystal's structure and ground state.", "In its magnetic order, a distortion strains the crystal by up to 2.7%, which is averaged out in the structure that is given."]}, "run_times": {"this_property": ["The learned potential PET-OMat, first guess at the structure, which DFT may not use (10 atoms): 13 s on 4 vCPUs (AMD EPYC).", "The learned potential PET-OMat, screening and relaxations of candidate slabs, 3 runs (at most 96 atoms): from 34 s (1 face) to 75 s (7 faces) on 16 vCPUs (Intel Xeon), summing to 2.5 min.", "r²SCAN relaxation in a fixed cell, 5 runs (spin-polarised, cell with vacuum): from 94 s (40 atoms, 35 k-points, 6 steps) to 8.7 min (60 atoms, 28 k-points, 6 steps) on 16 vCPUs, summing to 21 min.", "r²SCAN single point, 8 runs (spin-polarised): from 44 s (10 atoms, 1,500 k-points) to 6.4 min (40 atoms, 70 k-points, cell with vacuum) on 16 vCPUs (AMD EPYC), summing to 18 min.", "r²SCAN single point (60 atoms, 60 k-points, spin-polarised, cell with vacuum): 6.6 min on 32 vCPUs (AMD EPYC).", "Together these used 15 vCPU-hours.", "These runs were for 5 cuts of its faces together."]}}